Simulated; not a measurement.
{"formula": "Ba2VS4", "space_group": "I4/mmm", "property": "magnetic ground state among collinear orders", "method": {"name": "r²SCAN", "program": "dft", "known_error": "On metals of V to Ni other than oxides and halides in our tests, it told rightly whether a magnet has a net moment or is an antiferromagnet in 82 of 96, made strong magnets' net moments 14% too large on average, and gave moments to 13 of 22 that have no magnetic order. Its competing phases and elements may have used any of our builds. Put on one zero, their energies agreed within 0.13 meV per atom in nine of ten, but about one magnetic run in fifty ended in another state."}, "notes": ["The moments are spins alone, and a site's is that within a sphere whose radius is about 0.4 of its atom's shortest bond.", "A label such as S1 counts that element's sites, in the structure's order.", "The polarisation is averaged over about 0.1 eV.", "Moments that are too large can reverse the polarisation's sign, as they do in iron.", "In our tests r²SCAN made most magnetic metals' net moments too large, a few by over half. A weak moment can be several times too large, and even a large one may not be real.", "Without a U, r²SCAN can turn an insulating sulfide or selenide with moments into a metal, as r²SCAN did GaV₄S₈ in our tests, though most such metals had no gap in HSE06 either."], "caution": "Some of these results are doubtful; see the notes after them.", "structure": {"cell": {"a": 4.648, "c": 15.967}, "sites": [["Ba", "4e", 0, 0, 0.3549], ["V", "2a", 0, 0, 0], ["S", "4c", 0, 0.5, 0], ["S", "4e", 0, 0, 0.1588]], "relaxed_in": "r²SCAN", "starting_structure": "a calculated one from the Alexandria database"}, "values": {"magnetic_order": "ferromagnetic", "kind_of_order_is_decided_in_this_method": false, "net_moment_μB_per_formula_unit": 1.0, "magnetisation_T": 0.068, "site_moments_μB": {"V": 1.09, "S1": -0.11}, "spin_polarisation_at_fermi_level_percent": 97, "list_of_orders": [{"order": "parallel spins", "energy_meV_per_magnetic_atom": 0}, {"order": "spins opposed in none of the V–V pairs at 4.65 Å and all at 8.63 Å", "energy_meV_per_magnetic_atom": 1.0}, {"order": "spins opposed in 1/4 of the V–V pairs at 4.65 Å and 1/4 at 8.63 Å", "energy_meV_per_magnetic_atom": 25}, {"order": "spins opposed in half of the V–V pairs at 4.65 Å and half at 8.63 Å", "energy_meV_per_magnetic_atom": 59}, {"order": "spins opposed in all of the V–V pairs at 4.65 Å and half at 8.63 Å", "energy_meV_per_magnetic_atom": 82}]}, "ground_state": {"method": "r²SCAN", "program": "dft", "energy_above_hull_meV_per_atom": 89}, "notes_on_the_results": {"notes": ["By their coarse meshes of k-points, the list's energies can be several meV off.", "Another structure of this formula, one from Alexandria in space group P2_1/m, lies 70 meV per atom below the crystal.", "The magnetic order is undecided, since the lowest states are too close to rank with confidence. One of them has opposed spins and no net moment, and the values are for another. The pairs that S bridges at over 140° are V–S–V at 4.65 Å (180°).", "This is the lowest state found from ten collinear starts. The list's distances and energies, per V, are from rougher runs with fewer k-points, on the structure relaxed from parallel spins. With the full k-points, and relaxed only where that promised a gain, the best other state lies 0.7 meV per V higher. The list leaves out the state without moments, which lies at +250.", "The V ions lie on a symmetry axis and, by a rough count from the net moment, may have their d level partly filled. Uniform strains that split it led to no clearly lower state, but no run started from a Jahn–Teller distortion that alternates from ion to ion. So r²SCAN could have missed a gap that needs such a distortion, or an order of the orbitals or charges.", "The minority spin has a gap of 0.15 eV, with the Fermi level within 0.05 eV of its upper edge."]}}